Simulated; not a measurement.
{"formula": "RbUS3", "space_group": "Pm-3m", "property": "orbital make-up of the electronic states", "method": {"name": "r²SCAN+rVV10, with Löwdin's projections of the states", "program": "our DFT code", "known_error": "In our tests on 61 crystals, our DFT code and VASP agreed within 0.05 eV on a centre and 1 point on a share nine times in ten, but another choice of orbitals often changes a share by 10 to 60% of itself, and typically moves a centre by 0.1 eV, or by 0.3 for an early metal's d and 0.7 for a metal's p."}, "notes": ["Our DFT code projects the states on free atoms' orbitals, made orthogonal by Löwdin's method, and our own script averages over energy, so counts and shares are approximate.", "A shell's centre is the mean energy of the middle 80% of its filled states, over all its element's atoms, and its marks are the means around their 10% and 90% points. Its count includes its share of the bonds, so a formally empty shell has one too.", "Energies are from the valence-band top, and states are counted down to −12 eV, or −17 for Rb 4p, U 6d and S 3p. A shell may have gaps between its marks, so its centre is a mean and needn't be a level. Weight in a distant band can pull a mark far out, and the centre too.", "In reality the 5f states of U are much changed by spin–orbit coupling and by correlation, which are left out, so their figures are only a rough guide.", "The shares of the highest filled and the lowest empty state are means over any states that are degenerate with them. Those within 0.3 eV can differ, since a flatter band nearby can outweigh that state.", "The rest of the states lies in shells that aren't named, such as most elements' outer s, or in no orbital, as between the atoms. Most metals' empty p shells aren't projected on, so their neighbours' counts and shares take in part of that weight.", "The d shell of U is wide enough to take in part of the neighbours' states, so its weight in the filled states can be too high.", "These states are calculated without spin–orbit coupling, which would split Rb 4p.", "The remaining notes are on the crystal's structure and ground state.", "A partly filled 5f shell has several states in r²SCAN, and a calculation can end in one that is up to 0.1 eV per atom above the lowest, with another gap and another ranking of the magnetic orders.", "The ground state's moments on uranium are the spins alone, without the orbital moments that spin–orbit coupling brings. The real moments on uranium, and their order, may be quite different, or they may vanish.", "r²SCAN puts the filled 5f levels of uranium too high and the empty ones too low, so the real gap may be much wider than r²SCAN's.", "r²SCAN+rVV10 can choose the wrong magnetic order, or give one to a crystal that really has none."], "structure": {"cell": {"a": 5.185}, "sites": [["Rb", "1a", 0, 0, 0], ["U", "1b", 0.5, 0.5, 0.5], ["S", "3c", 0, 0.5, 0.5]], "relaxed_in": "r²SCAN+rVV10", "starting_structure": "a calculated one from the Alexandria database"}, "values": {"filled_shells": {"Rb 4p": {"electrons_per_atom": 6.0, "centre_eV": -10.11, "lower_mark_eV": -10.2, "upper_mark_eV": -10.0}, "U 6d": {"electrons_per_atom": 2.7, "centre_eV": null, "lower_mark_eV": null, "upper_mark_eV": -2.0}, "U 5f": {"electrons_per_atom": 2.9, "centre_eV": -1.09, "lower_mark_eV": -2.4, "upper_mark_eV": -0.2}, "S 3p": {"electrons_per_atom": 4.5, "centre_eV": -2.05, "lower_mark_eV": -3.5, "upper_mark_eV": -0.8}}, "shares_within_0.3_eV_of_the_valence_band_top_percent": {"U 5f": 73, "S 3p": 26}, "shares_within_0.3_eV_of_the_conduction_band_bottom_percent": {"U 5f": 84, "S 3p": 9, "U 6d": 3, "the rest": 5}, "shares_of_the_highest_filled_state_percent": {"S 3p": 100}, "shares_of_the_lowest_empty_state_percent": {"U 5f": 90, "S 3p": 4, "the rest": 6}}, "ground_state": {"method": "r²SCAN+rVV10", "program": "our DFT code", "energy_above_hull_meV_per_atom": 0, "magnetic_order": "antiferromagnetic"}, "notes_on_the_results": {"notes": ["Part of U 6d lies far down, among the s bands, which pull its lower mark down to −12.0 eV, and can pull its centre too, which comes out at −4.57 eV, so neither is given as a value.", "The highest energy at which Rb 4p holds most of the states is −10.02 eV, and the next band begins 5.85 eV above that."]}, "run_times": {"this_property": ["Our DFT code, r²SCAN+rVV10 single point with density of states (10 atoms, 5×5×5 k-mesh, 10×10×10 k-mesh for the density of states, spin-polarised): 21 s on 16 vCPUs (Intel Xeon)."]}}